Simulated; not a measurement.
{"series": "recombinative desorption, as the site's atoms change (reaction: H* + H* → H₂(g); crystal: Si; face: (001)-2×1; cover of the other sites: H; site: two neighbouring top atoms that aren't dimerised, of which only the first reacts)", "what_changes": "the site's atoms", "about": "These values are gathered from the members' own records, and the series may have further members that aren't given here. A pair of members is compared in the methods that have both. The methods disagree on it if two put it in opposite orders, each by more than any stated margin, and it's otherwise too close to tell if one is within that margin. Signs are counted likewise. A percentage is null where the mean size is within the margin. Agreement between methods doesn't show that they're right.", "quantities": [{"quantity": "the barrier from the lowest earlier minimum on the surface to the saddle, in eV", "methods_and_checks": ["Plane-wave PAW DFT on slabs in the DFT code, with no zero-point terms. A learned potential proposed the structures, r²SCAN+rVV10 converged them, and any other method is a single point on those. This sort of step missed our check against measurements. Against 6 measured barriers to the desorption of H₂ from Si, Ge and diamond, and of HCl and HBr from Ge, with zero-point terms added and the lowest of our mechanisms for each, r²SCAN+rVV10 was off by 0.33 eV on average (15% of their mean size), and too high in 4. On the same structures the error was 0.34 eV (15%) in HSE06-D3(BJ), 0.43 eV (19%) in rev-vdW-DF2, 0.49 eV (21%) in RPBE. Of 8 differences over 0.3 eV between those cases, r²SCAN+rVV10 had the right sign in 8, and was off by 0.63 eV (39%) on average. Most of the references rest on desorption peaks with an assumed prefactor, and are uncertain by about 15%. The largest misses, on diamond, are each for one mechanism. RPBE has no dispersion term, so can put a state that dispersion binds, as it does a large adsorbed molecule, far too high. The methods' agreement is therefore also counted without it. A value “on a cluster” is a hybrid's on the slab, corrected to the named method on a cluster that is cut from it, and so isn't independent of that hybrid's."], "members": [{"member": "with both atoms from the first of two neighbouring top atoms that aren't dimerised (GeH–H and GeH–H)", "note": "Its own record lists a doubt.", "r²SCAN+rVV10": 1.67, "CCSD(T) on a cluster": 1.8, "HSE06-D3(BJ)": 1.73, "rev-vdW-DF2": 1.53, "RPBE": 1.59, "ωB97M-V": 1.8}, {"member": "with both atoms from the first of two neighbouring top atoms that aren't dimerised (SiH–H and GeH–H)", "note": "Its own record lists a doubt.", "r²SCAN+rVV10": 1.96, "CCSD(T) on a cluster": 2.12, "HSE06-D3(BJ)": 1.98, "rev-vdW-DF2": 1.85, "RPBE": 1.89, "ωB97M-V": 2.05}, {"member": "with both atoms from the first of two neighbouring top atoms that aren't dimerised (SiH–H and SiH–H)", "note": "Its own record lists a doubt.", "r²SCAN+rVV10": 1.96, "CCSD(T) on a cluster": 2.12, "HSE06-D3(BJ)": 1.98, "rev-vdW-DF2": 1.85, "RPBE": 1.89, "ωB97M-V": 2.05}], "agreement": {"margin": 0.03, "all methods but CCSD(T) on a cluster and RPBE": {"on_each_member's_sign": {"agree": 3, "disagree": 0}, "on_each_pair's_order": {"agree": 2, "disagree": 0, "too_close_to_tell": 1}}, "all methods": {"on_each_member's_sign": {"agree": 3, "disagree": 0}, "on_each_pair's_order": {"agree": 2, "disagree": 0, "too_close_to_tell": 1}}, "HSE06-D3(BJ) against r²SCAN+rVV10": {"on_each_member's_sign": {"agree": 3, "disagree": 0}, "on_each_pair's_order": {"agree": 2, "disagree": 0, "too_close_to_tell": 1}, "mean_difference": 0.0333, "mean_absolute_difference_as_percent_of_the_mean_size": 1.8, "mean_absolute_difference_in_changes_between_members_as_percent_of_their_mean_size": 13.8}, "rev-vdW-DF2 against r²SCAN+rVV10": {"on_each_member's_sign": {"agree": 3, "disagree": 0}, "on_each_pair's_order": {"agree": 2, "disagree": 0, "too_close_to_tell": 1}, "mean_difference": -0.12, "mean_absolute_difference_as_percent_of_the_mean_size": 6.4, "mean_absolute_difference_in_changes_between_members_as_percent_of_their_mean_size": 10.3}, "ωB97M-V against r²SCAN+rVV10": {"on_each_member's_sign": {"agree": 3, "disagree": 0}, "on_each_pair's_order": {"agree": 2, "disagree": 0, "too_close_to_tell": 1}, "mean_difference": 0.103, "mean_absolute_difference_as_percent_of_the_mean_size": 5.5, "mean_absolute_difference_in_changes_between_members_as_percent_of_their_mean_size": 13.8}, "CCSD(T) on a cluster against r²SCAN+rVV10": {"on_each_member's_sign": {"agree": 3, "disagree": 0}, "on_each_pair's_order": {"agree": 2, "disagree": 0, "too_close_to_tell": 1}, "mean_difference": 0.15, "mean_absolute_difference_as_percent_of_the_mean_size": 8.1, "mean_absolute_difference_in_changes_between_members_as_percent_of_their_mean_size": 10.3}, "RPBE against r²SCAN+rVV10": {"on_each_member's_sign": {"agree": 3, "disagree": 0}, "on_each_pair's_order": {"agree": 2, "disagree": 0, "too_close_to_tell": 1}, "mean_difference": -0.0733, "mean_absolute_difference_as_percent_of_the_mean_size": 3.9, "mean_absolute_difference_in_changes_between_members_as_percent_of_their_mean_size": 3.4}}}, {"quantity": "the largest rise on the whole way from the reactants to the products, any desorption included, in eV", "methods_and_checks": ["Plane-wave PAW DFT on slabs in the DFT code, with no zero-point terms. A learned potential proposed the structures, r²SCAN+rVV10 converged them, and any other method is a single point on those. This sort of step missed our check against measurements. Against 6 measured barriers to the desorption of H₂ from Si, Ge and diamond, and of HCl and HBr from Ge, with zero-point terms added and the lowest of our mechanisms for each, r²SCAN+rVV10 was off by 0.33 eV on average (15% of their mean size), and too high in 4. On the same structures the error was 0.34 eV (15%) in HSE06-D3(BJ), 0.43 eV (19%) in rev-vdW-DF2, 0.49 eV (21%) in RPBE. Of 8 differences over 0.3 eV between those cases, r²SCAN+rVV10 had the right sign in 8, and was off by 0.63 eV (39%) on average. Most of the references rest on desorption peaks with an assumed prefactor, and are uncertain by about 15%. The largest misses, on diamond, are each for one mechanism. RPBE has no dispersion term, so can put a state that dispersion binds, as it does a large adsorbed molecule, far too high. The methods' agreement is therefore also counted without it. A value “on a cluster” is a hybrid's on the slab, corrected to the named method on a cluster that is cut from it, and so isn't independent of that hybrid's."], "members": [{"member": "with both atoms from the first of two neighbouring top atoms that aren't dimerised (GeH–H and GeH–H)", "note": "Its own record lists a doubt.", "r²SCAN+rVV10": 1.67, "CCSD(T) on a cluster": 1.8, "HSE06-D3(BJ)": 1.73, "rev-vdW-DF2": 1.53, "RPBE": 1.59, "ωB97M-V": 1.8}, {"member": "with both atoms from the first of two neighbouring top atoms that aren't dimerised (SiH–H and GeH–H)", "note": "Its own record lists a doubt.", "r²SCAN+rVV10": 1.96, "CCSD(T) on a cluster": 2.12, "HSE06-D3(BJ)": 1.98, "rev-vdW-DF2": 1.85, "RPBE": 1.89, "ωB97M-V": 2.05}, {"member": "with both atoms from the first of two neighbouring top atoms that aren't dimerised (SiH–H and SiH–H)", "note": "Its own record lists a doubt.", "r²SCAN+rVV10": 1.96, "CCSD(T) on a cluster": 2.12, "HSE06-D3(BJ)": 1.98, "rev-vdW-DF2": 1.85, "RPBE": 1.89, "ωB97M-V": 2.05}], "agreement": {"margin": 0.03, "all methods but CCSD(T) on a cluster and RPBE": {"on_each_member's_sign": {"agree": 3, "disagree": 0}, "on_each_pair's_order": {"agree": 2, "disagree": 0, "too_close_to_tell": 1}}, "all methods": {"on_each_member's_sign": {"agree": 3, "disagree": 0}, "on_each_pair's_order": {"agree": 2, "disagree": 0, "too_close_to_tell": 1}}, "HSE06-D3(BJ) against r²SCAN+rVV10": {"on_each_member's_sign": {"agree": 3, "disagree": 0}, "on_each_pair's_order": {"agree": 2, "disagree": 0, "too_close_to_tell": 1}, "mean_difference": 0.0333, "mean_absolute_difference_as_percent_of_the_mean_size": 1.8, "mean_absolute_difference_in_changes_between_members_as_percent_of_their_mean_size": 13.8}, "rev-vdW-DF2 against r²SCAN+rVV10": {"on_each_member's_sign": {"agree": 3, "disagree": 0}, "on_each_pair's_order": {"agree": 2, "disagree": 0, "too_close_to_tell": 1}, "mean_difference": -0.12, "mean_absolute_difference_as_percent_of_the_mean_size": 6.4, "mean_absolute_difference_in_changes_between_members_as_percent_of_their_mean_size": 10.3}, "ωB97M-V against r²SCAN+rVV10": {"on_each_member's_sign": {"agree": 3, "disagree": 0}, "on_each_pair's_order": {"agree": 2, "disagree": 0, "too_close_to_tell": 1}, "mean_difference": 0.103, "mean_absolute_difference_as_percent_of_the_mean_size": 5.5, "mean_absolute_difference_in_changes_between_members_as_percent_of_their_mean_size": 13.8}, "CCSD(T) on a cluster against r²SCAN+rVV10": {"on_each_member's_sign": {"agree": 3, "disagree": 0}, "on_each_pair's_order": {"agree": 2, "disagree": 0, "too_close_to_tell": 1}, "mean_difference": 0.15, "mean_absolute_difference_as_percent_of_the_mean_size": 8.1, "mean_absolute_difference_in_changes_between_members_as_percent_of_their_mean_size": 10.3}, "RPBE against r²SCAN+rVV10": {"on_each_member's_sign": {"agree": 3, "disagree": 0}, "on_each_pair's_order": {"agree": 2, "disagree": 0, "too_close_to_tell": 1}, "mean_difference": -0.0733, "mean_absolute_difference_as_percent_of_the_mean_size": 3.9, "mean_absolute_difference_in_changes_between_members_as_percent_of_their_mean_size": 3.4}}}, {"quantity": "the reaction energy, in eV", "methods_and_checks": ["Plane-wave PAW DFT on slabs in the DFT code, with no zero-point terms. A learned potential proposed the structures, r²SCAN+rVV10 converged them, and any other method is a single point on those. This sort of step missed our check against measurements. Against 6 measured barriers to the desorption of H₂ from Si, Ge and diamond, and of HCl and HBr from Ge, with zero-point terms added and the lowest of our mechanisms for each, r²SCAN+rVV10 was off by 0.33 eV on average (15% of their mean size), and too high in 4. On the same structures the error was 0.34 eV (15%) in HSE06-D3(BJ), 0.43 eV (19%) in rev-vdW-DF2, 0.49 eV (21%) in RPBE. Of 8 differences over 0.3 eV between those cases, r²SCAN+rVV10 had the right sign in 8, and was off by 0.63 eV (39%) on average. Most of the references rest on desorption peaks with an assumed prefactor, and are uncertain by about 15%. The largest misses, on diamond, are each for one mechanism. RPBE has no dispersion term, so can put a state that dispersion binds, as it does a large adsorbed molecule, far too high. The methods' agreement is therefore also counted without it. A value “on a cluster” is a hybrid's on the slab, corrected to the named method on a cluster that is cut from it, and so isn't independent of that hybrid's."], "members": [{"member": "with both atoms from the first of two neighbouring top atoms that aren't dimerised (GeH–H and GeH–H)", "note": "Its own record lists a doubt.", "r²SCAN+rVV10": 0.95, "CCSD(T) on a cluster": 1.17, "HSE06-D3(BJ)": 0.98, "rev-vdW-DF2": 0.67, "RPBE": 0.48, "ωB97M-V": 1.13}, {"member": "with both atoms from the first of two neighbouring top atoms that aren't dimerised (SiH–H and GeH–H)", "note": "Its own record lists a doubt.", "r²SCAN+rVV10": 1.62, "CCSD(T) on a cluster": 1.84, "HSE06-D3(BJ)": 1.63, "rev-vdW-DF2": 1.38, "RPBE": 1.2, "ωB97M-V": 1.82}, {"member": "with both atoms from the first of two neighbouring top atoms that aren't dimerised (SiH–H and SiH–H)", "note": "Its own record lists a doubt.", "r²SCAN+rVV10": 1.74, "CCSD(T) on a cluster": 1.91, "HSE06-D3(BJ)": 1.75, "rev-vdW-DF2": 1.51, "RPBE": 1.34, "ωB97M-V": 1.89}], "agreement": {"margin": 0.03, "all methods but CCSD(T) on a cluster and RPBE": {"on_each_member's_sign": {"agree": 3, "disagree": 0}, "on_each_pair's_order": {"agree": 3, "disagree": 0}}, "all methods": {"on_each_member's_sign": {"agree": 3, "disagree": 0}, "on_each_pair's_order": {"agree": 3, "disagree": 0}}, "HSE06-D3(BJ) against r²SCAN+rVV10": {"on_each_member's_sign": {"agree": 3, "disagree": 0}, "on_each_pair's_order": {"agree": 3, "disagree": 0}, "mean_difference": 0.0167, "mean_absolute_difference_as_percent_of_the_mean_size": 1.2, "mean_absolute_difference_in_changes_between_members_as_percent_of_their_mean_size": 2.5}, "rev-vdW-DF2 against r²SCAN+rVV10": {"on_each_member's_sign": {"agree": 3, "disagree": 0}, "on_each_pair's_order": {"agree": 3, "disagree": 0}, "mean_difference": -0.25, "mean_absolute_difference_as_percent_of_the_mean_size": 17.4, "mean_absolute_difference_in_changes_between_members_as_percent_of_their_mean_size": 6.3}, "ωB97M-V against r²SCAN+rVV10": {"on_each_member's_sign": {"agree": 3, "disagree": 0}, "on_each_pair's_order": {"agree": 3, "disagree": 0}, "mean_difference": 0.177, "mean_absolute_difference_as_percent_of_the_mean_size": 12.3, "mean_absolute_difference_in_changes_between_members_as_percent_of_their_mean_size": 6.3}, "CCSD(T) on a cluster against r²SCAN+rVV10": {"on_each_member's_sign": {"agree": 3, "disagree": 0}, "on_each_pair's_order": {"agree": 3, "disagree": 0}, "mean_difference": 0.203, "mean_absolute_difference_as_percent_of_the_mean_size": 14.2, "mean_absolute_difference_in_changes_between_members_as_percent_of_their_mean_size": 6.3}, "RPBE against r²SCAN+rVV10": {"on_each_member's_sign": {"agree": 3, "disagree": 0}, "on_each_pair's_order": {"agree": 3, "disagree": 0}, "mean_difference": -0.43, "mean_absolute_difference_as_percent_of_the_mean_size": 29.9, "mean_absolute_difference_in_changes_between_members_as_percent_of_their_mean_size": 8.9}}}]}